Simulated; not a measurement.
{"formula": "CsSnI3", "space_group": "Pnma", "property": "electric field gradients and quadrupole couplings", "method": {"name": "r²SCAN+rVV10", "program": "dft", "known_error": "In our tests on 74 crystals, 83 quadrupole couplings of various elements lay typically 10% from the measured ones, and within 25% four times in five, though small ones can be far off."}, "notes": ["The gradients are for atoms at rest. Vzz is the tensor's principal value of largest size. A coupling is the size of eQVzz/h, for the isotope's tabulated quadrupole moment Q (Stone, IAEA, INDC(NDS)-0833, 2021). A site's number counts its element's sites in the structure's order.", "Spin–orbit coupling is left out, which can move the gradients at and beside Sn and I. In our tests it moved some heavy elements' by next to nothing, and Bi's in Bi₂Se₃ by over half.", "The remaining notes are on the crystal's structure and ground state.", "The gap of a halide in r²SCAN+rVV10 is typically 25 to 35% too narrow, by our tests.", "With spin–orbit coupling a gap in r²SCAN+rVV10 is usually too narrow, so it needn't be nearer the real one than the gap without."], "caution": "The crystal's structure or ground state is in some doubt; see the notes after the results.", "structure": {"cell": {"a": 10.393, "b": 4.711, "c": 17.707}, "sites": [["Cs", "4c", 0.0856, 0.25, 0.1694], ["Sn", "4c", 0.3442, 0.25, 0.9383], ["I", "4c", 0.204, 0.25, 0.791], ["I", "4c", 0.3349, 0.25, 0.4993], ["I", "4c", 0.4678, 0.25, 0.1183]], "relaxed_in": "r²SCAN+rVV10", "starting_structure": "a measured one from the Crystallography Open Database"}, "values": {"sites": {"Cs": {"Vzz_1e21_V_per_m2": 3.78, "asymmetry": 0.6, "isotope": "133Cs", "quadrupole_coupling_size_MHz": 0.314, "highest_NQR_line_MHz": 0.065}, "Sn": {"Vzz_1e21_V_per_m2": -4.88, "asymmetry": 0.34}, "I1": {"Vzz_1e21_V_per_m2": 29.4, "asymmetry": 0.32, "Vzz_axis": "towards a neighbouring Sn", "isotope": "127I", "quadrupole_coupling_size_MHz": 489, "highest_NQR_line_MHz": 144}, "I2": {"Vzz_1e21_V_per_m2": -21.5, "asymmetry": 0.35, "Vzz_axis": "at 86° to its shortest bond (to Sn)", "isotope": "127I", "quadrupole_coupling_size_MHz": 357, "highest_NQR_line_MHz": 105}, "I3": {"Vzz_1e21_V_per_m2": -8.62, "asymmetry": 0.35, "Vzz_axis": "at 84° to its shortest bond (to Sn)", "isotope": "127I", "quadrupole_coupling_size_MHz": 143, "highest_NQR_line_MHz": 42.0}}}, "ground_state": {"method": "r²SCAN+rVV10", "program": "dft", "energy_above_hull_meV_per_atom": 0, "magnetic_order": "none"}, "notes_on_the_results": {"notes": ["By Löwdin's projections, I1's p orbital along the axis of Vzz holds 1.61 electrons, and the two across it 1.83 each on average; I2's p orbital along the axis of Vzz holds 1.87 electrons, and the two across it 1.70 each on average; I3's p orbital along the axis of Vzz holds 1.79 electrons, and the two across it 1.73 each on average. These counts move charge from anions to cations, so they compare only between sites with like neighbours, and to about 0.03 electron. In our tests such counts followed large changes of a gradient, but not always those of about 10%.", "The remaining notes are on the crystal's structure and ground state.", "The ground state's band edges weren't searched for again with spin–orbit coupling, so its gap with that may be too wide."]}, "run_times": {"this_property": ["r²SCAN+rVV10 single point with electric field gradients (20 atoms, 48 k-points): 22 s on 16 vCPUs (AMD EPYC).", "r²SCAN+rVV10 single point (20 atoms, 48 k-points): 36 s on 16 vCPUs (AMD EPYC).", "Together these used 15 vCPU-minutes."]}}